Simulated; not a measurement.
{"material": "amorphous Si₀.₆Ca₀.₄O₁.₆ on GaN", "family": "amorphous insulators on GaN and silicon carbide", "design": {"channel": "GaN", "host": "Si", "guest": "Ca", "share": 0.4, "nitrogen": 0}, "what": "one periodic stack of amorphous Si₀.₆Ca₀.₄O₁.₆ and GaN(0001), with two interfaces", "formula": "Ca18Ga120H18N120O81Si27", "method": "Quenched from the melt with the learned potential PET-MAD, and partly relaxed in r²SCAN with the channel's inner planes held. The barriers use this stack's line-up, HSE06 edges for the channel, and dielectric-dependent PBE0 edges for the vibrating glass. The channel is two mirrored halves, whose backs are capped with hydrogen and face each other across a gap.", "check_against_measurements": {"summary": "Barriers for holes were compared with 18 photoemission values from three groups, mostly of simple oxides on GaN. A change of insulator within one group's values was 0.63 eV off, against 1.03 eV for predicting no change, but among the metal oxides alone it was hardly better than predicting no change. Barriers for electrons failed the same check (1.6 eV off, no better than no change), and oxynitrides, the interface's own dipole and the other properties are unchecked.", "properties": {"barrier for holes": {"bar": "missed, with an error in a change of 0.63 eV, where 0.5 was allowed and predicting no change gives 1.03", "least_change_taken_as_resolved": "0.65 eV"}}, "failed": {"barrier for electrons": "an error in a change of 1.63 eV, against a bar of 0.50 and 1.60 for predicting no change"}}, "known_limit": "Against 12 measured cases on GaN and SiC, ten of this method's conduction edges were within about 0.8 eV, as often high as low. MgO's was about 3 eV too low, and that of an oxide of Al and Ti 1.5 eV too high. So a change in the barrier for electrons between insulators was no better than predicting none.", "caveats": ["By our own rule, a cell is partly crystallised if its cations' strongest Bragg peak is over half a perfect crystal's. Glassy ones have 0.15 to 0.4 of it, and some lie between.", "The hybrid's gaps of these glasses can miss those of real films by about 2 eV either way. Silica's is 9.9 eV against a measured 8.9 (Afanas'ev and Stesmans, 2000), and MgO's barriers on GaN are 2.3 eV for holes and 0.1 for electrons, against a measured 1.2 and 2.8 (Supardan and colleagues, 2019)."], "against_photoemission": "This very pair wasn't compared. In the check's SiO₂ on GaN, the barrier for holes is within 0.1 eV of the median of 2 series of measurements (whose values span 1.2 eV). This design may miss by another amount.", "quench_ps": 13.8, "partly_crystallised": false, "strongest_bragg_peak_of_the_cations": 0.208, "barriers_ev": {"electrons": 2.68, "holes": 2.051}, "r2scan_gap_at_one_k_point_ev": 1.981, "largest_force_left_ev_angstrom": 0.073, "structure_from_learned_potential": {"lattice_angstrom": [[9.567, 5.524, 0.0], [-9.567, 5.524, 0.0], [0.0, 0.0, 48.685]], "sites_fractional": [["Ga", 0.0004, 0.5008, 0.5753], ["Ga", 0.1685, 0.8348, 0.5747], ["Ga", 0.0046, 0.0028, 0.5737], ["Ga", 0.1734, 0.3392, 0.5728], ["Ga", 0.334, 0.667, 0.5738], ["Ga", 0.3345, 0.1694, 0.574], ["Ga", 0.5, 0.5022, 0.5784], ["Ga", 0.671, 0.8362, 0.5776], ["Ga", 0.499, 0.0004, 0.5768], ["Ga", 0.6631, 0.3316, 0.5786], ["Ga", 0.8368, 0.6787, 0.5797], ["Ga", 0.8387, 0.1684, 0.5758], ["N", 0.1658, 0.6668, 0.5617], ["N", 0.334, 0.0004, 0.5622], ["N", 0.1706, 0.1699, 0.5609], ["N", 0.3381, 0.5044, 0.5617], ["N", 0.5039, 0.8365, 0.5641], ["N", 0.5042, 0.338, 0.5633], ["N", 0.6683, 0.6687, 0.5643], ["N", 0.834, 0.0009, 0.5627], ["N", 0.6703, 0.1686, 0.5644], ["N", 0.8308, 0.5035, 0.5665], ["N", 0.0023, 0.8347, 0.5628], ["N", 0.0014, 0.3362, 0.5622], ["Ga", 0.1664, 0.6665, 0.5222], ["Ga", 0.3334, 0.9998, 0.5226], ["Ga", 0.1674, 0.1668, 0.5218], ["Ga", 0.3349, 0.5007, 0.5222], ["Ga", 0.5014, 0.8344, 0.5233], ["Ga", 0.5013, 0.3349, 0.5233], ["Ga", 0.6669, 0.6667, 0.524], ["Ga", 0.8327, 0.9997, 0.5228], ["Ga", 0.6671, 0.1673, 0.5236], ["Ga", 0.8321, 0.5008, 0.5243], ["Ga", 0.9997, 0.8326, 0.5228], ["Ga", 0.9999, 0.3337, 0.5224], ["N", 0.0, 0.5, 0.5098], ["N", 0.1667, 0.8333, 0.5098], ["N", 0.0, 0.0, 0.5098], ["N", 0.1667, 0.3333, 0.5098], ["N", 0.3333, 0.6667, 0.5098], ["N", 0.3333, 0.1667, 0.5098], ["N", 0.5, 0.5, 0.5098], ["N", 0.6667, 0.8333, 0.5098], ["N", 0.5, 0.0, 0.5098], ["N", 0.6667, 0.3333, 0.5098], ["N", 0.8333, 0.6667, 0.5098], ["N", 0.8333, 0.1667, 0.5098], ["Ga", 0.0, 0.5, 0.4696], ["Ga", 0.1667, 0.8333, 0.4696], ["Ga", 0.0, 0.0, 0.4696], ["Ga", 0.1667, 0.3333, 0.4696], ["Ga", 0.3333, 0.6667, 0.4696], ["Ga", 0.3333, 0.1667, 0.4696], ["Ga", 0.5, 0.5, 0.4696], ["Ga", 0.6667, 0.8333, 0.4696], ["Ga", 0.5, 0.0, 0.4696], ["Ga", 0.6667, 0.3333, 0.4696], ["Ga", 0.8333, 0.6667, 0.4696], ["Ga", 0.8333, 0.1667, 0.4696], ["N", 0.1667, 0.6667, 0.4565], ["N", 0.3333, 1.0, 0.4565], ["N", 0.1667, 0.1667, 0.4565], ["N", 0.3333, 0.5, 0.4565], ["N", 0.5, 0.8333, 0.4565], ["N", 0.5, 0.3333, 0.4565], ["N", 0.6667, 0.6667, 0.4565], ["N", 0.8333, 1.0, 0.4565], ["N", 0.6667, 0.1667, 0.4565], ["N", 0.8333, 0.5, 0.4565], ["N", 0.0, 0.8333, 0.4565], ["N", 1.0, 0.3333, 0.4565], ["Ga", 0.1667, 0.6667, 0.4163], ["Ga", 0.3333, 1.0, 0.4163], ["Ga", 0.1667, 0.1667, 0.4163], ["Ga", 0.3333, 0.5, 0.4163], ["Ga", 0.5, 0.8333, 0.4163], ["Ga", 0.5, 0.3333, 0.4163], ["Ga", 0.6667, 0.6667, 0.4163], ["Ga", 0.8333, 1.0, 0.4163], ["Ga", 0.6667, 0.1667, 0.4163], ["Ga", 0.8333, 0.5, 0.4163], ["Ga", 0.0, 0.8333, 0.4163], ["Ga", 1.0, 0.3333, 0.4163], ["N", 0.0, 0.5, 0.4031], ["N", 0.1667, 0.8333, 0.4031], ["N", 0.0, 0.0, 0.4031], ["N", 0.1667, 0.3333, 0.4031], ["N", 0.3333, 0.6667, 0.4031], ["N", 0.3333, 0.1667, 0.4031], ["N", 0.5, 0.5, 0.4031], ["N", 0.6667, 0.8333, 0.4031], ["N", 0.5, 0.0, 0.4031], ["N", 0.6667, 0.3333, 0.4031], ["N", 0.8333, 0.6667, 0.4031], ["N", 0.8333, 0.1667, 0.4031], ["Ga", 0.0, 0.5, 0.3629], ["Ga", 0.1667, 0.8333, 0.3629], ["Ga", 0.0, 0.0, 0.3629], ["Ga", 0.1667, 0.3333, 0.3629], ["Ga", 0.3333, 0.6667, 0.3629], ["Ga", 0.3333, 0.1667, 0.3629], ["Ga", 0.5, 0.5, 0.3629], ["Ga", 0.6667, 0.8333, 0.3629], ["Ga", 0.5, 0.0, 0.3629], ["Ga", 0.6667, 0.3333, 0.3629], ["Ga", 0.8333, 0.6667, 0.3629], ["Ga", 0.8333, 0.1667, 0.3629], ["N", 0.1667, 0.6667, 0.3498], ["N", 0.3333, 1.0, 0.3498], ["N", 0.1667, 0.1667, 0.3498], ["N", 0.3333, 0.5, 0.3498], ["N", 0.5, 0.8333, 0.3498], ["N", 0.5, 0.3333, 0.3498], ["N", 0.6667, 0.6667, 0.3498], ["N", 0.8333, 1.0, 0.3498], ["N", 0.6667, 0.1667, 0.3498], ["N", 0.8333, 0.5, 0.3498], ["N", 0.0, 0.8333, 0.3498], ["N", 1.0, 0.3333, 0.3498], ["H", 0.3333, 1.0, 0.3288], ["H", 0.1667, 0.1667, 0.3288], ["H", 0.3333, 0.5, 0.3288], ["H", 0.5, 0.8333, 0.3288], ["H", 0.6667, 0.6667, 0.3288], ["H", 0.6667, 0.1667, 0.3288], ["H", 0.8333, 0.5, 0.3288], ["H", 0.0, 0.8333, 0.3288], ["H", 1.0, 0.3333, 0.3288], ["Ga", 0.0016, 0.4919, 0.9999], ["Ga", 0.1668, 0.8293, 0.998], ["Ga", 0.0005, 0.9946, 0.9989], ["Ga", 0.1687, 0.3284, 0.0039], ["Ga", 0.3337, 0.6616, 0.9963], ["Ga", 0.3297, 0.1622, 0.0014], ["Ga", 0.4999, 0.4914, 0.9997], ["Ga", 0.6671, 0.8268, 0.9985], ["Ga", 0.5027, 0.0058, 0.9968], ["Ga", 0.6715, 0.333, 0.0009], ["Ga", 0.8362, 0.6623, 0.0022], ["Ga", 0.8358, 0.1624, 0.0007], ["N", 0.1682, 0.6619, 0.0119], ["N", 0.3359, 0.9973, 0.0122], ["N", 0.1631, 0.1575, 0.0146], ["N", 0.3374, 0.4992, 0.0131], ["N", 0.502, 0.8352, 0.0097], ["N", 0.501, 0.3277, 0.0136], ["N", 0.6634, 0.6608, 0.013], ["N", 0.8316, 0.9932, 0.0126], ["N", 0.6686, 0.163, 0.0128], ["N", 0.8382, 0.497, 0.0137], ["N", 0.0037, 0.8312, 0.0137], ["N", 0.9986, 0.3278, 0.015], ["Ga", 0.1672, 0.6662, 0.0522], ["Ga", 0.3339, 0.999, 0.0526], ["Ga", 0.1656, 0.1644, 0.054], ["Ga", 0.3348, 0.5014, 0.0531], ["Ga", 0.5002, 0.8339, 0.0516], ["Ga", 0.5001, 0.333, 0.0535], ["Ga", 0.6658, 0.6661, 0.0532], ["Ga", 0.8334, 0.9988, 0.0529], ["Ga", 0.6664, 0.1654, 0.053], ["Ga", 0.8346, 0.4996, 0.0536], ["Ga", 0.0016, 0.834, 0.0532], ["Ga", 0.9992, 0.333, 0.0542], ["N", 0.0, 0.5, 0.0665], ["N", 0.1667, 0.8333, 0.0665], ["N", 0.0, 0.0, 0.0665], ["N", 0.1667, 0.3333, 0.0665], ["N", 0.3333, 0.6667, 0.0665], ["N", 0.3333, 0.1667, 0.0665], ["N", 0.5, 0.5, 0.0665], ["N", 0.6667, 0.8333, 0.0665], ["N", 0.5, 0.0, 0.0665], ["N", 0.6667, 0.3333, 0.0665], ["N", 0.8333, 0.6667, 0.0665], ["N", 0.8333, 0.1667, 0.0665], ["Ga", 0.0, 0.5, 0.1067], ["Ga", 0.1667, 0.8333, 0.1067], ["Ga", 0.0, 0.0, 0.1067], ["Ga", 0.1667, 0.3333, 0.1067], ["Ga", 0.3333, 0.6667, 0.1067], ["Ga", 0.3333, 0.1667, 0.1067], ["Ga", 0.5, 0.5, 0.1067], ["Ga", 0.6667, 0.8333, 0.1067], ["Ga", 0.5, 0.0, 0.1067], ["Ga", 0.6667, 0.3333, 0.1067], ["Ga", 0.8333, 0.6667, 0.1067], ["Ga", 0.8333, 0.1667, 0.1067], ["N", 0.1667, 0.6667, 0.1198], ["N", 0.3333, 1.0, 0.1198], ["N", 0.1667, 0.1667, 0.1198], ["N", 0.3333, 0.5, 0.1198], ["N", 0.5, 0.8333, 0.1198], ["N", 0.5, 0.3333, 0.1198], ["N", 0.6667, 0.6667, 0.1198], ["N", 0.8333, 1.0, 0.1198], ["N", 0.6667, 0.1667, 0.1198], ["N", 0.8333, 0.5, 0.1198], ["N", 0.0, 0.8333, 0.1198], ["N", 1.0, 0.3333, 0.1198], ["Ga", 0.1667, 0.6667, 0.16], ["Ga", 0.3333, 1.0, 0.16], ["Ga", 0.1667, 0.1667, 0.16], ["Ga", 0.3333, 0.5, 0.16], ["Ga", 0.5, 0.8333, 0.16], ["Ga", 0.5, 0.3333, 0.16], ["Ga", 0.6667, 0.6667, 0.16], ["Ga", 0.8333, 1.0, 0.16], ["Ga", 0.6667, 0.1667, 0.16], ["Ga", 0.8333, 0.5, 0.16], ["Ga", 0.0, 0.8333, 0.16], ["Ga", 1.0, 0.3333, 0.16], ["N", 0.0, 0.5, 0.1732], ["N", 0.1667, 0.8333, 0.1732], ["N", 0.0, 0.0, 0.1732], ["N", 0.1667, 0.3333, 0.1732], ["N", 0.3333, 0.6667, 0.1732], ["N", 0.3333, 0.1667, 0.1732], ["N", 0.5, 0.5, 0.1732], ["N", 0.6667, 0.8333, 0.1732], ["N", 0.5, 0.0, 0.1732], ["N", 0.6667, 0.3333, 0.1732], ["N", 0.8333, 0.6667, 0.1732], ["N", 0.8333, 0.1667, 0.1732], ["Ga", 0.0, 0.5, 0.2134], ["Ga", 0.1667, 0.8333, 0.2134], ["Ga", 0.0, 0.0, 0.2134], ["Ga", 0.1667, 0.3333, 0.2134], ["Ga", 0.3333, 0.6667, 0.2134], ["Ga", 0.3333, 0.1667, 0.2134], ["Ga", 0.5, 0.5, 0.2134], ["Ga", 0.6667, 0.8333, 0.2134], ["Ga", 0.5, 0.0, 0.2134], ["Ga", 0.6667, 0.3333, 0.2134], ["Ga", 0.8333, 0.6667, 0.2134], ["Ga", 0.8333, 0.1667, 0.2134], ["N", 0.1667, 0.6667, 0.2265], ["N", 0.3333, 1.0, 0.2265], ["N", 0.1667, 0.1667, 0.2265], ["N", 0.3333, 0.5, 0.2265], ["N", 0.5, 0.8333, 0.2265], ["N", 0.5, 0.3333, 0.2265], ["N", 0.6667, 0.6667, 0.2265], ["N", 0.8333, 1.0, 0.2265], ["N", 0.6667, 0.1667, 0.2265], ["N", 0.8333, 0.5, 0.2265], ["N", 0.0, 0.8333, 0.2265], ["N", 1.0, 0.3333, 0.2265], ["H", 0.3333, 1.0, 0.2475], ["H", 0.1667, 0.1667, 0.2475], ["H", 0.3333, 0.5, 0.2475], ["H", 0.5, 0.8333, 0.2475], ["H", 0.6667, 0.6667, 0.2475], ["H", 0.6667, 0.1667, 0.2475], ["H", 0.8333, 0.5, 0.2475], ["H", 0.0, 0.8333, 0.2475], ["H", 1.0, 0.3333, 0.2475], ["O", 0.8026, 0.0076, 0.8623], ["O", 0.4745, 0.5022, 0.6148], ["Ca", 0.6689, 0.7685, 0.8616], ["O", 0.877, 0.934, 0.6588], ["Si", 0.0946, 0.1931, 0.7265], ["O", 0.1802, 0.8331, 0.9611], ["O", 0.8492, 0.1607, 0.6801], ["Ca", 0.8901, 0.3627, 0.8921], ["O", 0.9645, 0.603, 0.9096], ["O", 0.0129, 0.0672, 0.7027], ["Si", 0.4135, 0.5943, 0.7558], ["O", 0.1874, 0.6823, 0.655], ["O", 0.7033, 0.4714, 0.8306], ["Si", 0.8218, 0.417, 0.8281], ["Si", 0.6799, 0.6132, 0.7566], ["Ca", 0.1279, 0.3315, 0.7958], ["O", 0.2753, 0.5386, 0.7736], ["O", 0.2634, 0.4755, 0.8299], ["O", 0.5551, 0.8215, 0.8995], ["Ca", 0.4704, 0.4064, 0.8155], ["O", 0.0199, 0.0373, 0.6105], ["Ca", 0.2984, 0.9946, 0.9319], ["O", 0.8371, 0.7765, 0.9192], ["O", 0.8461, 0.3938, 0.7958], ["O", 0.0485, 0.3139, 0.9211], ["O", 0.9307, 0.4791, 0.6765], ["O", 0.3174, 0.8259, 0.9058], ["Si", 0.9404, 0.0866, 0.6748], ["O", 0.3557, 0.0779, 0.77], ["O", 0.582, 0.0604, 0.7859], ["O", 0.6897, 0.8137, 0.9585], ["O", 0.3104, 0.3498, 0.9236], ["O", 0.8357, 0.7586, 0.8319], ["O", 0.1681, 0.3183, 0.6103], ["Si", 0.6406, 0.8055, 0.7897], ["O", 0.0575, 0.8623, 0.8903], ["O", 0.0223, 0.5175, 0.6139], ["O", 0.5219, 0.7608, 0.7648], ["O", 0.9579, 0.1624, 0.822], ["O", 0.583, 0.2993, 0.784], ["Si", 0.0306, 0.1795, 0.6213], ["O", 0.1598, 0.5725, 0.7027], ["Ca", 0.9368, 0.3468, 0.7141], ["Ca", 0.2105, 0.9223, 0.6543], ["O", 0.0841, 0.9866, 0.7722], ["O", 0.6353, 0.2878, 0.6176], ["O", 0.488, 0.4551, 0.9615], ["Ca", 0.4669, 0.6134, 0.9321], ["O", 0.0413, 0.2462, 0.8748], ["Si", 0.9201, 0.714, 0.9009], ["O", 0.7045, 0.2089, 0.9175], ["Ca", 0.6918, 0.0034, 0.9312], ["O", 0.9793, 0.2011, 0.7454], ["Si", 0.2649, 0.5035, 0.7002], ["Si", 0.3631, 0.9883, 0.8438], ["O", 0.5654, 0.7844, 0.8189], ["Ca", 0.1588, 0.6571, 0.937], ["Si", 0.961, 0.1186, 0.8535], ["Si", 0.7396, 0.3759, 0.7701], ["O", 0.2719, 0.8581, 0.8251], ["O", 0.3423, 0.6559, 0.9592], ["Ca", 0.7364, 0.0768, 0.7542], ["O", 0.7181, 0.6923, 0.7284], ["Ca", 0.6966, 0.0634, 0.8277], ["O", 0.3272, 0.5063, 0.6705], ["Si", 0.0171, 0.3102, 0.9543], ["O", 0.7192, 0.7147, 0.7836], ["Ca", 0.8342, 0.3161, 0.644], ["Si", 0.137, 0.0167, 0.8764], ["Si", 0.076, 0.6225, 0.6813], ["Si", 0.2327, 0.1215, 0.77], ["Si", 0.8276, 0.6245, 0.8442], ["O", 0.8275, 0.6689, 0.9653], ["O", 0.0696, 0.1916, 0.654], ["O", 0.4901, 0.2507, 0.9278], ["Si", 0.4787, 0.1511, 0.6262], ["O", 0.1641, 0.8017, 0.6125], ["O", 0.2273, 0.1916, 0.7394], ["O", 0.4777, 0.9615, 0.8619], ["O", 0.3854, 0.5849, 0.7228], ["Si", 0.6123, 0.2217, 0.9418], ["O", 0.1548, 0.3394, 0.7081], ["Ca", 0.8428, 0.7468, 0.6932], ["O", 0.7646, 0.964, 0.7874], ["O", 0.8642, 0.174, 0.9621], ["Si", 0.4874, 0.1294, 0.7904], ["O", 0.2867, 0.0409, 0.8659], ["O", 0.1444, 0.302, 0.9675], ["O", 0.4915, 0.537, 0.8565], ["O", 0.7603, 0.5243, 0.7599], ["O", 0.307, 0.6633, 0.6114], ["O", 0.2732, 0.2435, 0.7929], ["O", 0.1636, 0.1373, 0.8987], ["O", 0.7965, 0.2917, 0.8474], ["Si", 0.3955, 0.3074, 0.945], ["O", 0.4808, 0.0145, 0.614], ["Ca", 0.4783, 0.6679, 0.6412], ["O", 0.8605, 0.7463, 0.6157], ["Si", 0.7795, 0.8019, 0.6355], ["O", 0.2597, 0.4546, 0.8868], ["O", 0.6927, 0.3404, 0.964], ["O", 0.3542, 0.1718, 0.6115], ["O", 0.9656, 0.9538, 0.9618], ["O", 0.0516, 0.0337, 0.8511], ["Si", 0.3434, 0.5313, 0.8589], ["Ca", 0.9484, 0.9435, 0.8054], ["Ca", 0.3357, 0.3348, 0.6426], ["O", 0.889, 0.187, 0.614], ["O", 0.6813, 0.8414, 0.616], ["O", 0.529, 0.0598, 0.9569], ["O", 0.3642, 0.6913, 0.8624], ["O", 0.6835, 0.6889, 0.6581], ["O", 0.0587, 0.7565, 0.6871], ["O", 0.4567, 0.128, 0.8238], ["Ca", 0.3256, 0.6998, 0.8123], ["O", 0.7684, 0.2963, 0.7456], ["O", 0.0147, 0.4535, 0.9622], ["Si", 0.8366, 0.8056, 0.9522], ["O", 0.3088, 0.169, 0.9638], ["Si", 0.1663, 0.66, 0.6221], ["Si", 0.4256, 0.8262, 0.8841], ["Si", 0.1671, 0.2953, 0.9013], ["O", 0.9444, 0.5728, 0.8396], ["O", 0.423, 0.1275, 0.6573], ["O", 0.8001, 0.637, 0.8767], ["O", 0.5065, 0.5159, 0.7618]]}, "structure_after_r2scan": {"lattice_angstrom": [[9.567, 5.524, 0.0], [-9.567, 5.524, 0.0], [0.0, 0.0, 48.685]], "sites_fractional": [["Ga", 0.0001, 0.5022, 0.5753], ["Ga", 0.1682, 0.8365, 0.5745], ["Ga", 0.0044, 0.0044, 0.5743], ["Ga", 0.173, 0.3403, 0.573], ["Ga", 0.3334, 0.6684, 0.5742], ["Ga", 0.3339, 0.1706, 0.5742], ["Ga", 0.4997, 0.5037, 0.5789], ["Ga", 0.6699, 0.8374, 0.5778], ["Ga", 0.4988, 0.0021, 0.5771], ["Ga", 0.6626, 0.3331, 0.5785], ["Ga", 0.8359, 0.6809, 0.5801], ["Ga", 0.8385, 0.1696, 0.576], ["N", 0.1657, 0.6681, 0.5617], ["N", 0.3341, 0.0022, 0.5623], ["N", 0.1701, 0.1711, 0.5611], ["N", 0.3377, 0.5059, 0.562], ["N", 0.5031, 0.8378, 0.5642], ["N", 0.5034, 0.3392, 0.5634], ["N", 0.6679, 0.6703, 0.5645], ["N", 0.834, 0.002, 0.563], ["N", 0.6703, 0.1699, 0.5645], ["N", 0.8306, 0.5055, 0.5666], ["N", 0.0015, 0.8364, 0.563], ["N", 0.0013, 0.3375, 0.5623], ["Ga", 0.1665, 0.6666, 0.5222], ["Ga", 0.3336, 0.0002, 0.5226], ["Ga", 0.1673, 0.1669, 0.5219], ["Ga", 0.335, 0.5009, 0.5225], ["Ga", 0.5013, 0.8346, 0.5234], ["Ga", 0.5011, 0.3352, 0.5234], ["Ga", 0.6667, 0.6668, 0.5241], ["Ga", 0.8327, 0.9998, 0.523], ["Ga", 0.6671, 0.1674, 0.5236], ["Ga", 0.8319, 0.5012, 0.5243], ["Ga", 0.9995, 0.8329, 0.523], ["Ga", 0.9999, 0.3338, 0.5225], ["N", 0.0, 0.5, 0.5098], ["N", 0.1667, 0.8333, 0.5098], ["N", 0.0, 0.0, 0.5098], ["N", 0.1667, 0.3333, 0.5098], ["N", 0.3333, 0.6667, 0.5098], ["N", 0.3333, 0.1667, 0.5098], ["N", 0.5, 0.5, 0.5098], ["N", 0.6667, 0.8333, 0.5098], ["N", 0.5, 0.0, 0.5098], ["N", 0.6667, 0.3333, 0.5098], ["N", 0.8333, 0.6667, 0.5098], ["N", 0.8333, 0.1667, 0.5098], ["Ga", 0.0, 0.5, 0.4696], ["Ga", 0.1667, 0.8333, 0.4696], ["Ga", 0.0, 0.0, 0.4696], ["Ga", 0.1667, 0.3333, 0.4696], ["Ga", 0.3333, 0.6667, 0.4696], ["Ga", 0.3333, 0.1667, 0.4696], ["Ga", 0.5, 0.5, 0.4696], ["Ga", 0.6667, 0.8333, 0.4696], ["Ga", 0.5, 0.0, 0.4696], ["Ga", 0.6667, 0.3333, 0.4696], ["Ga", 0.8333, 0.6667, 0.4696], ["Ga", 0.8333, 0.1667, 0.4696], ["N", 0.1667, 0.6667, 0.4565], ["N", 0.3333, 1.0, 0.4565], ["N", 0.1667, 0.1667, 0.4565], ["N", 0.3333, 0.5, 0.4565], ["N", 0.5, 0.8333, 0.4565], ["N", 0.5, 0.3333, 0.4565], ["N", 0.6667, 0.6667, 0.4565], ["N", 0.8333, 1.0, 0.4565], ["N", 0.6667, 0.1667, 0.4565], ["N", 0.8333, 0.5, 0.4565], ["N", 0.0, 0.8333, 0.4565], ["N", 1.0, 0.3333, 0.4565], ["Ga", 0.1667, 0.6667, 0.4163], ["Ga", 0.3333, 1.0, 0.4163], ["Ga", 0.1667, 0.1667, 0.4163], ["Ga", 0.3333, 0.5, 0.4163], ["Ga", 0.5, 0.8333, 0.4163], ["Ga", 0.5, 0.3333, 0.4163], ["Ga", 0.6667, 0.6667, 0.4163], ["Ga", 0.8333, 1.0, 0.4163], ["Ga", 0.6667, 0.1667, 0.4163], ["Ga", 0.8333, 0.5, 0.4163], ["Ga", 0.0, 0.8333, 0.4163], ["Ga", 1.0, 0.3333, 0.4163], ["N", 0.0, 0.5, 0.4031], ["N", 0.1667, 0.8333, 0.4031], ["N", 0.0, 0.0, 0.4031], ["N", 0.1667, 0.3333, 0.4031], ["N", 0.3333, 0.6667, 0.4031], ["N", 0.3333, 0.1667, 0.4031], ["N", 0.5, 0.5, 0.4031], ["N", 0.6667, 0.8333, 0.4031], ["N", 0.5, 0.0, 0.4031], ["N", 0.6667, 0.3333, 0.4031], ["N", 0.8333, 0.6667, 0.4031], ["N", 0.8333, 0.1667, 0.4031], ["Ga", 0.0, 0.5, 0.3629], ["Ga", 0.1667, 0.8333, 0.3629], ["Ga", 0.0, 0.0, 0.3629], ["Ga", 0.1667, 0.3333, 0.3629], ["Ga", 0.3333, 0.6667, 0.3629], ["Ga", 0.3333, 0.1667, 0.3629], ["Ga", 0.5, 0.5, 0.3629], ["Ga", 0.6667, 0.8333, 0.3629], ["Ga", 0.5, 0.0, 0.3629], ["Ga", 0.6667, 0.3333, 0.3629], ["Ga", 0.8333, 0.6667, 0.3629], ["Ga", 0.8333, 0.1667, 0.3629], ["N", 0.1667, 0.6667, 0.3498], ["N", 0.3333, 1.0, 0.3498], ["N", 0.1667, 0.1667, 0.3498], ["N", 0.3333, 0.5, 0.3498], ["N", 0.5, 0.8333, 0.3498], ["N", 0.5, 0.3333, 0.3498], ["N", 0.6667, 0.6667, 0.3498], ["N", 0.8333, 1.0, 0.3498], ["N", 0.6667, 0.1667, 0.3498], ["N", 0.8333, 0.5, 0.3498], ["N", 0.0, 0.8333, 0.3498], ["N", 1.0, 0.3333, 0.3498], ["H", 0.3333, 1.0, 0.3288], ["H", 0.1667, 0.1667, 0.3288], ["H", 0.3333, 0.5, 0.3288], ["H", 0.5, 0.8333, 0.3288], ["H", 0.6667, 0.6667, 0.3288], ["H", 0.6667, 0.1667, 0.3288], ["H", 0.8333, 0.5, 0.3288], ["H", 0.0, 0.8333, 0.3288], ["H", 1.0, 0.3333, 0.3288], ["Ga", 0.0003, 0.4938, 0.0004], ["Ga", 0.1652, 0.8308, 0.9984], ["Ga", 0.9985, 0.9954, 0.9992], ["Ga", 0.1668, 0.3296, 0.0038], ["Ga", 0.3318, 0.663, 0.9965], ["Ga", 0.3285, 0.1643, 0.0015], ["Ga", 0.4984, 0.493, 0.9997], ["Ga", 0.6653, 0.8289, 0.9989], ["Ga", 0.5014, 0.0078, 0.997], ["Ga", 0.6701, 0.3343, 0.001], ["Ga", 0.8344, 0.664, 0.0021], ["Ga", 0.8346, 0.1637, 0.001], ["N", 0.1669, 0.6634, 0.0121], ["N", 0.3348, 0.9993, 0.0122], ["N", 0.1616, 0.1591, 0.0146], ["N", 0.336, 0.5002, 0.0131], ["N", 0.5003, 0.8368, 0.0099], ["N", 0.4999, 0.3295, 0.0136], ["N", 0.6618, 0.6622, 0.0131], ["N", 0.8307, 0.9949, 0.0128], ["N", 0.6677, 0.1647, 0.0128], ["N", 0.8367, 0.4987, 0.0137], ["N", 0.002, 0.8324, 0.0138], ["N", 0.9975, 0.3293, 0.0152], ["Ga", 0.167, 0.6664, 0.0524], ["Ga", 0.3337, 0.9993, 0.0526], ["Ga", 0.1653, 0.1647, 0.054], ["Ga", 0.3346, 0.5015, 0.053], ["Ga", 0.4998, 0.8342, 0.0517], ["Ga", 0.5, 0.3332, 0.0534], ["Ga", 0.6654, 0.6662, 0.0532], ["Ga", 0.8333, 0.9991, 0.053], ["Ga", 0.6663, 0.1656, 0.053], ["Ga", 0.8344, 0.5, 0.0535], ["Ga", 0.0013, 0.834, 0.0532], ["Ga", 0.9991, 0.3331, 0.0542], ["N", 0.0, 0.5, 0.0665], ["N", 0.1667, 0.8333, 0.0665], ["N", 0.0, 0.0, 0.0665], ["N", 0.1667, 0.3333, 0.0665], ["N", 0.3333, 0.6667, 0.0665], ["N", 0.3333, 0.1667, 0.0665], ["N", 0.5, 0.5, 0.0665], ["N", 0.6667, 0.8333, 0.0665], ["N", 0.5, 0.0, 0.0665], ["N", 0.6667, 0.3333, 0.0665], ["N", 0.8333, 0.6667, 0.0665], ["N", 0.8333, 0.1667, 0.0665], ["Ga", 0.0, 0.5, 0.1067], ["Ga", 0.1667, 0.8333, 0.1067], ["Ga", 0.0, 0.0, 0.1067], ["Ga", 0.1667, 0.3333, 0.1067], ["Ga", 0.3333, 0.6667, 0.1067], ["Ga", 0.3333, 0.1667, 0.1067], ["Ga", 0.5, 0.5, 0.1067], ["Ga", 0.6667, 0.8333, 0.1067], ["Ga", 0.5, 0.0, 0.1067], ["Ga", 0.6667, 0.3333, 0.1067], ["Ga", 0.8333, 0.6667, 0.1067], ["Ga", 0.8333, 0.1667, 0.1067], ["N", 0.1667, 0.6667, 0.1198], ["N", 0.3333, 1.0, 0.1198], ["N", 0.1667, 0.1667, 0.1198], ["N", 0.3333, 0.5, 0.1198], ["N", 0.5, 0.8333, 0.1198], ["N", 0.5, 0.3333, 0.1198], ["N", 0.6667, 0.6667, 0.1198], ["N", 0.8333, 1.0, 0.1198], ["N", 0.6667, 0.1667, 0.1198], ["N", 0.8333, 0.5, 0.1198], ["N", 0.0, 0.8333, 0.1198], ["N", 1.0, 0.3333, 0.1198], ["Ga", 0.1667, 0.6667, 0.16], ["Ga", 0.3333, 1.0, 0.16], ["Ga", 0.1667, 0.1667, 0.16], ["Ga", 0.3333, 0.5, 0.16], ["Ga", 0.5, 0.8333, 0.16], ["Ga", 0.5, 0.3333, 0.16], ["Ga", 0.6667, 0.6667, 0.16], ["Ga", 0.8333, 1.0, 0.16], ["Ga", 0.6667, 0.1667, 0.16], ["Ga", 0.8333, 0.5, 0.16], ["Ga", 0.0, 0.8333, 0.16], ["Ga", 1.0, 0.3333, 0.16], ["N", 0.0, 0.5, 0.1732], ["N", 0.1667, 0.8333, 0.1732], ["N", 0.0, 0.0, 0.1732], ["N", 0.1667, 0.3333, 0.1732], ["N", 0.3333, 0.6667, 0.1732], ["N", 0.3333, 0.1667, 0.1732], ["N", 0.5, 0.5, 0.1732], ["N", 0.6667, 0.8333, 0.1732], ["N", 0.5, 0.0, 0.1732], ["N", 0.6667, 0.3333, 0.1732], ["N", 0.8333, 0.6667, 0.1732], ["N", 0.8333, 0.1667, 0.1732], ["Ga", 0.0, 0.5, 0.2134], ["Ga", 0.1667, 0.8333, 0.2134], ["Ga", 0.0, 0.0, 0.2134], ["Ga", 0.1667, 0.3333, 0.2134], ["Ga", 0.3333, 0.6667, 0.2134], ["Ga", 0.3333, 0.1667, 0.2134], ["Ga", 0.5, 0.5, 0.2134], ["Ga", 0.6667, 0.8333, 0.2134], ["Ga", 0.5, 0.0, 0.2134], ["Ga", 0.6667, 0.3333, 0.2134], ["Ga", 0.8333, 0.6667, 0.2134], ["Ga", 0.8333, 0.1667, 0.2134], ["N", 0.1667, 0.6667, 0.2265], ["N", 0.3333, 1.0, 0.2265], ["N", 0.1667, 0.1667, 0.2265], ["N", 0.3333, 0.5, 0.2265], ["N", 0.5, 0.8333, 0.2265], ["N", 0.5, 0.3333, 0.2265], ["N", 0.6667, 0.6667, 0.2265], ["N", 0.8333, 1.0, 0.2265], ["N", 0.6667, 0.1667, 0.2265], ["N", 0.8333, 0.5, 0.2265], ["N", 0.0, 0.8333, 0.2265], ["N", 1.0, 0.3333, 0.2265], ["H", 0.3333, 1.0, 0.2475], ["H", 0.1667, 0.1667, 0.2475], ["H", 0.3333, 0.5, 0.2475], ["H", 0.5, 0.8333, 0.2475], ["H", 0.6667, 0.6667, 0.2475], ["H", 0.6667, 0.1667, 0.2475], ["H", 0.8333, 0.5, 0.2475], ["H", 0.0, 0.8333, 0.2475], ["H", 1.0, 0.3333, 0.2475], ["O", 0.7942, 0.0195, 0.8639], ["O", 0.4756, 0.5066, 0.6153], ["Ca", 0.658, 0.7783, 0.8621], ["O", 0.8715, 0.9437, 0.6588], ["Si", 0.083, 0.2032, 0.7269], ["O", 0.1755, 0.8347, 0.9616], ["O", 0.8468, 0.173, 0.6795], ["Ca", 0.8814, 0.37, 0.892], ["O", 0.9561, 0.609, 0.9097], ["O", 0.0034, 0.0764, 0.7032], ["Si", 0.3984, 0.601, 0.7559], ["O", 0.1804, 0.6883, 0.6551], ["O", 0.6916, 0.4806, 0.8307], ["Si", 0.81, 0.4262, 0.8281], ["Si", 0.6663, 0.6238, 0.7574], ["Ca", 0.1134, 0.3386, 0.7964], ["O", 0.2603, 0.5424, 0.7738], ["O", 0.2474, 0.4834, 0.8305], ["O", 0.5439, 0.8282, 0.8993], ["Ca", 0.4576, 0.4133, 0.8162], ["O", 0.0221, 0.0417, 0.6112], ["Ca", 0.2915, 0.9983, 0.9326], ["O", 0.8275, 0.7807, 0.9193], ["O", 0.8343, 0.4046, 0.7957], ["O", 0.0414, 0.319, 0.9212], ["O", 0.9218, 0.4881, 0.6762], ["O", 0.3062, 0.8319, 0.9062], ["Si", 0.9357, 0.0963, 0.6747], ["O", 0.3435, 0.0879, 0.7707], ["O", 0.5707, 0.0703, 0.7868], ["O", 0.6859, 0.8189, 0.9591], ["O", 0.3043, 0.3507, 0.9229], ["O", 0.8258, 0.7695, 0.8331], ["O", 0.1692, 0.3223, 0.6106], ["Si", 0.6247, 0.8134, 0.7906], ["O", 0.0426, 0.8654, 0.8891], ["O", 0.0214, 0.5202, 0.614], ["O", 0.5031, 0.7657, 0.7663], ["O", 0.9419, 0.168, 0.8222], ["O", 0.5713, 0.3088, 0.7845], ["Si", 0.031, 0.184, 0.6215], ["O", 0.1494, 0.5816, 0.7026], ["Ca", 0.9254, 0.3566, 0.714], ["Ca", 0.2087, 0.9301, 0.6534], ["O", 0.0719, 0.9948, 0.7722], ["O", 0.6342, 0.291, 0.6175], ["O", 0.4805, 0.458, 0.9614], ["Ca", 0.4557, 0.6126, 0.9316], ["O", 0.0358, 0.2587, 0.8742], ["Si", 0.9091, 0.7177, 0.9006], ["O", 0.6999, 0.2122, 0.9176], ["Ca", 0.6893, 0.0074, 0.9305], ["O", 0.9665, 0.2097, 0.7458], ["Si", 0.2546, 0.5128, 0.7001], ["Si", 0.3517, 0.9975, 0.8443], ["O", 0.5547, 0.8021, 0.8201], ["Ca", 0.1511, 0.6591, 0.937], ["Si", 0.951, 0.128, 0.8537], ["Si", 0.7269, 0.3861, 0.7702], ["O", 0.2599, 0.8678, 0.8256], ["O", 0.3358, 0.6575, 0.9594], ["Ca", 0.7249, 0.0871, 0.7549], ["O", 0.7144, 0.7147, 0.7305], ["Ca", 0.6842, 0.0715, 0.8287], ["O", 0.32, 0.5121, 0.671], ["Si", 0.0118, 0.3134, 0.9544], ["O", 0.6952, 0.7142, 0.7859], ["Ca", 0.8345, 0.3259, 0.6433], ["Si", 0.1236, 0.022, 0.8764], ["Si", 0.0667, 0.6316, 0.6809], ["Si", 0.22, 0.1306, 0.7704], ["Si", 0.8157, 0.6326, 0.8445], ["O", 0.8232, 0.6726, 0.9653], ["O", 0.0683, 0.1982, 0.6544], ["O", 0.4848, 0.2536, 0.9278], ["Si", 0.478, 0.1548, 0.6264], ["O", 0.1621, 0.8051, 0.6123], ["O", 0.2161, 0.2035, 0.7402], ["O", 0.4658, 0.9705, 0.8625], ["O", 0.3729, 0.598, 0.723], ["Si", 0.6066, 0.224, 0.9418], ["O", 0.1433, 0.3504, 0.7089], ["Ca", 0.8415, 0.7665, 0.695], ["O", 0.752, 0.9694, 0.7871], ["O", 0.8602, 0.1765, 0.9624], ["Si", 0.4754, 0.139, 0.791], ["O", 0.2753, 0.0489, 0.8667], ["O", 0.1403, 0.3066, 0.9674], ["O", 0.4796, 0.5473, 0.8559], ["O", 0.7468, 0.5348, 0.7605], ["O", 0.3057, 0.6671, 0.612], ["O", 0.2586, 0.2501, 0.7938], ["O", 0.1454, 0.1392, 0.8991], ["O", 0.7856, 0.3018, 0.8475], ["Si", 0.3898, 0.3104, 0.9447], ["O", 0.479, 0.0174, 0.6143], ["Ca", 0.4768, 0.6722, 0.6418], ["O", 0.856, 0.7492, 0.6162], ["Si", 0.7768, 0.8071, 0.6359], ["O", 0.2538, 0.4641, 0.8877], ["O", 0.6867, 0.3427, 0.9641], ["O", 0.3523, 0.1744, 0.6119], ["O", 0.9623, 0.9558, 0.962], ["O", 0.0415, 0.0433, 0.8509], ["Si", 0.3308, 0.5399, 0.8591], ["Ca", 0.9359, 0.9513, 0.8054], ["Ca", 0.3354, 0.3393, 0.643], ["O", 0.8891, 0.1905, 0.6142], ["O", 0.6776, 0.8442, 0.6163], ["O", 0.5246, 0.0633, 0.9571], ["O", 0.35, 0.699, 0.8626], ["O", 0.6828, 0.6978, 0.6593], ["O", 0.0518, 0.7672, 0.6865], ["O", 0.4443, 0.1378, 0.8244], ["Ca", 0.3114, 0.7087, 0.8124], ["O", 0.7565, 0.3065, 0.7459], ["O", 0.0099, 0.4566, 0.9627], ["Si", 0.8309, 0.8091, 0.9523], ["O", 0.3051, 0.1734, 0.964], ["Si", 0.1643, 0.6641, 0.6221], ["Si", 0.4139, 0.8336, 0.8843], ["Si", 0.1588, 0.3013, 0.9012], ["O", 0.9331, 0.582, 0.8396], ["O", 0.4237, 0.1322, 0.6575], ["O", 0.7861, 0.6373, 0.8772], ["O", 0.4926, 0.5236, 0.7607]]}, "definitions": "The barrier for holes is the channel's valence edge less the insulator's, and that for electrons is the insulator's conduction edge less the channel's. By our own rule, the glass's valence edge passes over one filled level for every 20 anions, which in oxides usually puts it 0.2 to 0.7 eV under the highest, and with nitrogen can put it further. Its conduction edge passes over up to as many empty levels that are spread over fewer than ten atoms.", "run_times": ["r²SCAN and HSE06 on the channel's crystal (4 atoms): 11 s on 16 vCPUs (Intel Xeon).", "melt, quench and vibrations of the glass with PET-MAD, 6 runs (117 atoms): 1,856 to 2,880 s each on 4 vCPUs (AMD EPYC).", "r²SCAN relaxation of the glass in the DFT code, 6 runs (117 atoms): 149 to 402 s each on 16 vCPUs (AMD EPYC).", "levels of the glass in the DFT code, once with HSE06 and twice with dielectric-dependent PBE0, 6 runs (117 atoms): 276 to 575 s each on 16 vCPUs (AMD EPYC).", "melt and quench of the insulator on the channel with PET-MAD, 10 runs (294 atoms): 819 to 5,974 s each on 16 vCPUs (AMD EPYC, Intel Xeon).", "r²SCAN relaxation of the stack in the DFT code, 10 runs (384 atoms): 336 to 819 s each on 16 vCPUs (AMD EPYC, Intel Xeon)."]}